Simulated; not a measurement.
{"formula": "GeI2", "space_group": "P-3m1", "property": "relaxed structure and ground state", "method": {"name": "BEEF-vdW", "program": "VASP 6.6.1", "in_general": "The crystal is relaxed with density functional theory in VASP, a plane-wave PAW code, using BEEF-vdW, a nonlocal van der Waals functional that was trained on molecules, solids and surfaces, with spin. DFT starts from a learned potential's guess (PET-MAD or PET-OMat) where that lies near the starting structure, and from the starting structure too where the guess goes far. A few collinear magnetic orders are tried wherever a moment survives, and the relaxation keeps the starting symmetry unless such an order lowers it. All this is at 0 K, for perfectly ordered crystals, without zero-point energy, spin–orbit coupling or a Hubbard U. VASP gives the energies, forces and stresses, and our own optimiser moves the atoms and the cell, with the stress corrected for the finite cutoff.", "caveats": ["Spin–orbit coupling, which is left out, may narrow this gap. In our tests on 207 iodides, pooled over methods from PBE and r²SCAN to hybrids and G₀W₀, it took 0.2 eV off the gap in the median, and up to 0.5."]}, "structure": {"cell": {"a": 4.355, "c": 7.399}, "sites": [["Ge", "1a", 0, 0, 0], ["I", "2d", "1/3", "2/3", 0.2393]], "relaxed_in": "BEEF-vdW", "starting_structure": "a calculated one from the Materials Cloud three-dimensional crystals database, as copied in the data set Massive Atomic Diversity", "before_relaxation": {"space_group": "P-3m1", "cell": {"a": 4.191, "c": 6.873}, "sites": [["Ge", "1a", 0, 0, 0], ["I", "2d", "1/3", "2/3", 0.252]]}}, "values": {"volume_Å3_per_atom": 40.51, "density_g_per_cm3": 4.46, "formation_energy_eV_per_atom": -0.354, "band_gap_eV": 2.11, "least_direct_gap_eV": 2.28, "magnetic_order": "none"}, "notes_on_the_results": {"notes": ["Relaxed GeI₂: space group P-3m1, 3 atoms in the primitive cell, 40.51 Å³ per atom, 4.46 g/cm³", "Neighbours: Ge has 6 I at 3.08 Å [GeI₆ octahedron]. I has 3 Ge at 3.08 Å.", "The strongest bonds, judged by their lengths, form layers, and the shortest contact between those is I–I at 4.61 Å.", "Formation energy: −0.354 eV per atom, from Ge (space group Fd-3m) and solid I₂ (space group Cmce).", "Magnetism: no moments survive from a start with parallel spins.", "Band gap (BEEF-vdW): 2.11 eV, indirect, from a point near k = (0.15, 0.01, 0.34) to A. At their nearest, the two edges' k-points lie 0.29 Å⁻¹ apart. The least direct gap is 2.28 eV, at A. Spin–orbit coupling, which is left out, may narrow this gap. In our tests on 207 iodides, pooled over methods from PBE and r²SCAN to hybrids and G₀W₀, it took 0.2 eV off the gap in the median, and up to 0.5. Here k is in the reciprocal axes of the conventional cell."]}, "run_times": {"this_calculation": ["VASP, BEEF-vdW single point (3 atoms, 75 k-points, spin-polarised, light settings): 19 s on 16 vCPUs (AMD EPYC).", "The learned potential PET-OMat, finite-difference Hessian to precondition DFT's relaxation, 2 runs (3 atoms): 10 s each on 4 vCPUs (AMD EPYC).", "VASP, BEEF-vdW relaxation, 2 runs (3 atoms): 66 s (196 k-points, 3 steps) and 71 s (75 k-points, 4 steps) on 16 vCPUs (AMD EPYC).", "VASP, BEEF-vdW single point with band energies (3 atoms, 81 k-points, bands at 107 k-points): 30 s on 16 vCPUs (Intel Xeon).", "Together these used 51 vCPU-minutes."]}}